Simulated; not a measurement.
{"formula": "CdSe", "space_group": "P6_3mc", "property": "point defect", "of": {"defect": "Li on Cd's site"}, "method": {"name": "DD-RSH-CAM supercell at one k-point, with the atoms relaxed from where r²SCAN+rVV10 left them after a search in PBEsol, and corrected for its size, with r²SCAN+rVV10's changes of energy in a larger supercell of 96 atoms", "program": "VASP 6.6.1, with our DFT code for the band gap and the permittivities, and pydefect 0.10.1 for the correction", "known_error": "Four deep acceptors' levels were 0.4 to 1.2 eV deeper than measured; those tests had no larger supercell and no relaxation in the hybrid."}, "notes": ["Charges from +1 to −1 were calculated, in a supercell of 48 atoms whose images lie 11.1 Å apart. There, at one mean-value k-point, away from Γ, VASP relaxed ten defect structures with PBEsol, and then, with r²SCAN+rVV10, the best at each charge that the defect held. A relaxation stops, often at its first step in the second functional, once it is predicted to gain under 4 meV more in the first or 8 meV in the second, and that gain is counted. One that runs out of steps may have up to 50 meV left. The size correction (after Kumagai and Oba) uses a static permittivity of 9.4 to 9.9 by axis.", "This Li has no valence electron left to give once the defect's charge is −1, so at +1 the further holes are on the host's atoms, some of which may have formed a new bond. Only the nearest neighbours are listed, so longer bonds may be left out."], "caution": "Some of these results are doubtful; see the notes after them.", "structure": {"cell": {"a": 4.317, "c": 7.042}, "sites": [["Cd", "2b", "1/3", "2/3", 0], ["Se", "2b", "1/3", "2/3", 0.3757]], "relaxed_in": "r²SCAN+rVV10", "starting_structure": "a measured one from the Crystallography Open Database"}, "values": {"host_band_gap_eV": 2.1, "stable_charges": [1, -1], "further_charges_may_be_stable": true, "transition_levels": [{"charges": "+1/-1", "above_valence_band_eV": 0.43, "below_conduction_band_eV": 1.68}]}, "ground_state": {"method": "r²SCAN+rVV10", "program": "our DFT code", "energy_above_hull_meV_per_atom": 0, "magnetic_order": "none"}, "notes_on_the_results": {"notes": ["VASP then relaxed the perfect cell and three of the defect's structures in DD-RSH-CAM, on the same lattice but without dispersion forces. The perfect cell's atoms hardly moved. The valence-band top is the perfect cell's highest level, moved by r²SCAN's step from its k-point to the true top, and the gap of 2.1 eV is DD-RSH-CAM's by our DFT code. DD-RSH-CAM's share of exact exchange falls from 100% at short range to 16% at long range, which is the inverse of the crystal's electronic permittivity, and is half way between at 0.4 Å.", "With r²SCAN+rVV10, VASP also relaxed the states that are stable or nearly so in a larger supercell, of 96 atoms whose images lie 14.1 Å apart, and corrected them likewise. That changed their energies by +0.08 eV at +1 and −0.01 eV at −1. DD-RSH-CAM wasn't run in that cell, and its energies at those charges are given the same changes.", "As the Fermi level rises through the gap, the defect's charge goes from +1 to −1. (+1/−1) lies 0.43 eV above the valence-band top and 1.68 eV below the conduction-band bottom. It takes more than one electron at once (negative U), and there the charge 0 lies 0.33 eV higher by a hydrogen-like estimate.", "Counting from the valence-band top, the study from r²SCAN+rVV10's energies, in HSE06's gap of 1.6 eV, has (0/−1) shallow, about 0.095 eV from the valence-band top by a hydrogen-like model.", "At a charge of −1, it has 4 Se at 2.54 Å, where Cd had 4 Se at 2.64 Å. At a charge of +1, it has 4 Se at 2.40 to 2.55 Å, where Cd had 4 Se at 2.64 Å, and lies 0.5 Å off the site, and 2 Se atoms have moved 1.0 Å off their sites.", "In DD-RSH-CAM some of the charge is in a band at a charge of 0, so that state is left out.", "The defect's own relaxation in DD-RSH-CAM gained 0.02 eV at +1 and 0.00 eV at −1.", "A charge of 0 came out stable in r²SCAN, and here its energy is only an estimate, so the level that skips it may be false.", "The remaining notes are on the crystal's structure and ground state.", "At its size, the gap in r²SCAN+rVV10 is typically 20 to 40% too narrow, by our tests, and can be under half the real one."]}, "run_times": {"this_property": ["Our DFT code, r²SCAN DFPT permittivity and Born charges with their ground state (4 atoms, 245 k-points, 700-point k-mesh for the density and further k-points of its own for the field's response): 73 s on 4 vCPUs (AMD EPYC).", "Our DFT code, RPA@r²SCAN dielectric matrix at one q-point with its ground state (4 atoms, 2×2×2 k-mesh, 1,020 empty bands, 150 eV screening cutoff): 9 s on 16 vCPUs (AMD EPYC).", "Our DFT code, DD-RSH-CAM single point (4 atoms, 196 k-points): 21 s on 16 vCPUs (AMD EPYC).", "Our DFT code, r²SCAN single point, 2 runs (4 atoms): 6 s (108 k-points) and 7 s (486 k-points) on 4 vCPUs (AMD EPYC).", "Our DFT code, r²SCAN single point with band energies, 3 runs (4 atoms): from 5 s (108 k-points, bands at 3 k-points) to 8 s (108 k-points, bands at 64 k-points) on 4 vCPUs (AMD EPYC), summing to 20 s.", "Our DFT code, HSE06 single point (4 atoms, 196 k-points): 13 s on 16 vCPUs (AMD EPYC).", "Our DFT code, r²SCAN DFPT Γ-point phonons, permittivity and Born charges with their ground state (4 atoms, 245 k-points, 700-point k-mesh for the density and further k-points of its own for the field's response): 83 s on 4 vCPUs (AMD EPYC).", "pydefect, finite-size charge corrections, 13 runs: 2 to 3 s each on 4 vCPUs (AMD EPYC), summing to 31 s.", "Its runs, timed or not, include those on the perfect crystal, and the semilocal search for the defect's structures."]}}